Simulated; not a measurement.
{"formula": "MgCu2", "space_group": "Fd-3m", "property": "relaxed structure and ground state", "method": {"name": "PBE", "program": "dft", "in_general": "The crystal is relaxed with density functional theory in a plane-wave PAW code, using PBE, a GGA functional, with spin. DFT starts from a learned potential's guess (PET-MAD or PET-OMat) where that lies near the starting structure, and from the starting structure too where the guess goes far. A few collinear magnetic orders are tried wherever a moment survives, and the relaxation keeps the starting symmetry unless such an order lowers it. All this is at 0 K, for perfectly ordered crystals, without zero-point energy, spin–orbit coupling, a Hubbard U or long-range dispersion forces."}, "structure": {"origin_choice": 2, "cell": {"a": 7.041}, "sites": [["Mg", "8a", 0.125, 0.125, 0.125], ["Cu", "16d", 0.5, 0.5, 0.5]], "relaxed_in": "PBE", "starting_structure": "a measured one from the Crystallography Open Database", "before_relaxation": {"space_group": "Fd-3m", "origin_choice": 2, "cell": {"a": 7.021}, "sites": [["Mg", "8a", 0.125, 0.125, 0.125], ["Cu", "16d", 0.5, 0.5, 0.5]]}}, "values": {"volume_Å3_per_atom": 14.55, "density_g_per_cm3": 5.76, "formation_energy_eV_per_atom": -0.146, "band_gap_eV": 0.0, "magnetic_order": "none"}, "measured": ["Measured at an unlisted temperature: a = 7.021 Å (Zeitschrift für Metallkunde 43, 396, 1952; COD 1524810). The relaxed volume is 0.9% larger."], "notes_on_the_results": {"notes": ["Relaxed MgCu₂: space group Fd-3m, 6 atoms in the primitive cell, 14.55 Å³ per atom, 5.76 g/cm³", "Neighbours: Mg has 12 Cu at 2.92 Å and 4 Mg at 3.05 Å. Cu has 6 Cu at 2.49 Å and 6 Mg at 2.92 Å [icosahedron].", "Formation energy: −0.146 eV per atom, from hcp Mg (space group P6_3/mmc) and fcc Cu (space group Fm-3m).", "Magnetism: no moments. No lower state came from starting with parallel spins.", "Band gap (PBE): none, so it is a metal. The density of states at the Fermi level, averaged over about 0.1 eV, is 0.41 per eV per atom."]}, "run_times": {"this_calculation": ["PBE single point, 5 runs (6 atoms): from 2 s (7×7×7 k-mesh, light settings) to 9 s (7×7×7 k-mesh, spin-polarised, light settings) on 4 vCPUs (Intel Xeon), summing to 30 s.", "PBE relaxation (6 atoms, 432 k-points, 5 steps): 13 s on 4 vCPUs (Intel Xeon).", "PBE single point with band energies (6 atoms, 8×8×8 k-mesh, bands at 96 k-points): 11 s on 4 vCPUs (Intel Xeon).", "Together these used 3.6 vCPU-minutes."]}}